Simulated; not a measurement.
{"material": "amorphous Si₉₂B₈ oxynitride with 91% N", "family": "silicate glasses and oxynitrides", "design": {"base": "Si", "second": "B", "second_percent": 8, "third": null, "third_percent": 0, "fourth": null, "fourth_percent": 0, "nitrogen": 91}, "nominal_atomic_percent": {"B": 3.41, "N": 52.23, "O": 5.17, "Si": 39.2}, "method": "One cell of this glass, which learned potentials quenched from the melt and DFT then relaxed. One cell's values scatter about the glass's. Springs kept the hot anions from pairing. So fast a quench leaves more disorder than a real glass has, and the composition may really crystallise or unmix. VASP then calculated the cells in r²SCAN+rVV10 at one k-point, without spin. A cell counts as relaxed if no force is over 0.15 eV/Å. A learned potential proposes how the ions follow a strain or a field, and directions in which it slides are pinned. That can leave one cell's modulus a fifth too high. The moduli are Voigt's averages, an upper bound. Neighbours are counted within 1.32 times the cation's usual distance to its three nearest anions, and their means are over the cations. The mean bond length averages each kind of bond's median. The formation energy is from the elements' crystals and molecules, whose runs had their own cutoff and k-meshes, with no correction. The electrons' responses are plain r²SCAN's. The spectrum is of independent electrons on a finer mesh, with the empty bands raised by HSE06's shift. Tauc's line is fitted where α is 30,000 to 200,000 per cm, and no gap is given where it ends well below the cells' lowest transitions. The index is at 633 nm, from ε∞ in a finite field, with that spectrum's dispersion.", "check_against_measurements": {"summary": "Against measurements on dense films and bulk glasses of oxides and oxynitrides, this method's mean error, and its root-mean-square error in a change, were: density 1% low and 5% (45 cases); Young's modulus 18% low and 21% (29 cases); index 1% high and 3% (34 cases); dielectric constant κ 3% low and 37% (76 cases); Tauc gap 13% low and 23% (31 cases, and 1 with no value). Over amorphous materials of all sorts, they were 1% high and 2% for 50 bond lengths, and 1% high and 13% for 53 coordination numbers. No formation energy or thermal conductivity was compared.", "properties": {"density": {"bar": "met", "least_change_taken_as_resolved": "12%"}, "Young's modulus": {"bar": "missed, with an error in a change of 21% (23% among films), against a bar of 11% and 64% for predicting no change", "least_change_taken_as_resolved": "26%"}, "refractive index": {"bar": "missed, with an error in a change of 4.1% among films, against a bar of 3.5% and 19% for predicting no change", "least_change_taken_as_resolved": "7%"}, "dielectric constant κ": {"bar": "missed, with an error in a change of 37% (45% among films), against a bar of 15% and 90% for predicting no change", "least_change_taken_as_resolved": "57%"}, "Tauc gap": {"bar": "missed, with an error in a change of 23%, against a bar of 9% and 39% for predicting no change", "least_change_taken_as_resolved": "26%"}, "mean bond length": {"bar": "missed, with an error in a change of 2.7% among films, against a bar of 2% and 22% for predicting no change", "least_change_taken_as_resolved": "4%"}, "mean coordination number": {"bar": "missed, with an error in a change of 13% (15% among films), against a bar of 10% and 69% for predicting no change", "least_change_taken_as_resolved": "17%"}}}, "atoms_in_the_cell": {"B": 4, "N": 54, "O": 5, "Si": 40}, "density_g_per_cm3": 2.974, "youngs_modulus_gpa": 221.246, "mean_coordination": 4.0, "mean_bond_length_angstrom": 1.721, "formation_energy_ev_per_atom": -1.154, "static_dielectric_constant": 8.749, "refractive_index": 2.02, "tauc_gap_ev": 4.023, "bulk_modulus_gpa": 147.058, "shear_modulus_gpa": 88.551, "electronic_dielectric_constant": 3.959, "hse06_gap_between_levels_at_gamma_ev": 3.7, "failures": [], "structure_from_the_learned_potential": {"cubic_cell_side_angstrom": 10.406, "positions_angstrom": {"B": [[8.31, 8.37, 1.291], [1.592, 3.724, 8.652], [4.112, 1.442, 5.86], [7.124, 4.554, 2.039]], "N": [[5.802, 10.028, 1.093], [7.203, 7.562, 7.793], [1.201, 8.844, 5.91], [4.268, 2.167, 4.601], [2.194, 6.311, 6.771], [2.155, 3.612, 5.514], [9.834, 2.601, 6.621], [9.562, 1.059, 9.274], [10.174, 4.594, 4.793], [4.171, 7.271, 2.179], [8.869, 6.24, 9.546], [7.09, 4.506, 0.606], [5.148, 10.113, 3.626], [2.965, 3.768, 8.148], [1.146, 2.796, 9.659], [6.105, 9.653, 6.201], [8.048, 3.586, 2.671], [9.408, 9.461, 7.798], [8.633, 7.927, 5.454], [4.653, 2.042, 1.838], [1.141, 7.026, 9.523], [7.643, 1.224, 7.744], [0.599, 4.647, 8.092], [8.165, 9.181, 0.031], [1.916, 2.95, 1.814], [8.435, 5.197, 6.831], [5.58, 10.255, 8.897], [3.733, 4.506, 3.115], [6.325, 5.605, 2.674], [0.668, 9.741, 10.26], [1.063, 0.77, 7.525], [7.337, 8.334, 2.449], [10.095, 4.858, 0.837], [4.283, 4.979, 5.75], [0.233, 1.936, 4.065], [7.977, 0.705, 3.009], [9.39, 0.015, 5.574], [1.699, 8.022, 1.495], [5.282, 2.706, 9.65], [9.624, 7.759, 1.338], [4.866, 1.807, 7.068], [10.069, 7.02, 7.062], [2.705, 9.112, 8.258], [10.037, 2.067, 1.478], [3.429, 9.229, 0.165], [5.706, 7.772, 10.112], [6.263, 7.147, 5.026], [8.582, 3.539, 8.999], [4.323, 4.702, 0.776], [3.821, 7.94, 5.188], [8.595, 6.1, 3.809], [7.376, 1.725, 0.452], [3.45, 0.128, 5.864], [0.191, 10.204, 2.773]], "O": [[3.253, 1.178, 9.174], [1.821, 6.905, 4.017], [4.772, 7.045, 7.384], [2.586, 0.711, 2.934], [5.8, 5.304, 8.867]], "Si": [[5.619, 4.328, 10.135], [2.081, 9.985, 6.871], [4.814, 6.617, 5.788], [9.162, 4.579, 3.474], [3.659, 3.79, 4.639], [2.564, 7.454, 2.715], [1.961, 8.546, 9.87], [6.663, 9.953, 2.708], [9.21, 6.126, 5.497], [8.581, 6.571, 7.9], [9.57, 0.51, 3.991], [7.104, 8.211, 6.15], [4.651, 9.467, 5.206], [0.374, 9.052, 1.597], [3.545, 3.44, 1.745], [8.108, 1.929, 9.245], [3.847, 10.033, 9.117], [8.592, 4.694, 10.212], [1.084, 1.476, 2.616], [9.48, 9.745, 9.418], [9.864, 8.815, 6.291], [10.223, 6.558, 0.204], [8.384, 1.966, 1.872], [2.198, 7.534, 5.545], [0.572, 3.308, 0.808], [4.077, 2.45, 8.447], [4.7, 5.601, 2.22], [6.521, 9.312, 10.018], [5.824, 6.907, 8.597], [4.665, 8.427, 0.944], [5.652, 1.519, 0.529], [9.42, 3.952, 7.54], [9.479, 0.855, 7.108], [0.865, 1.189, 9.152], [2.818, 4.712, 6.667], [4.136, 1.098, 3.23], [0.485, 3.088, 5.305], [0.951, 6.324, 7.927], [7.134, 6.892, 3.533], [6.146, 0.577, 7.374]]}}, "structure_relaxed_by_dft": {"cubic_cell_side_angstrom": 10.38, "positions_angstrom": {"B": [[8.287, 8.335, 1.288], [1.588, 3.719, 8.63], [4.084, 1.451, 5.832], [7.105, 4.524, 2.04]], "N": [[5.799, 10.01, 1.072], [7.178, 7.568, 7.765], [1.196, 8.829, 5.88], [4.251, 2.164, 4.57], [2.195, 6.296, 6.757], [2.166, 3.59, 5.507], [9.794, 2.59, 6.602], [9.545, 1.067, 9.26], [10.171, 4.591, 4.807], [4.177, 7.259, 2.183], [8.831, 6.24, 9.526], [7.076, 4.485, 0.611], [5.115, 10.08, 3.588], [2.966, 3.767, 8.14], [1.147, 2.793, 9.635], [6.092, 9.646, 6.144], [8.022, 3.551, 2.671], [9.399, 9.444, 7.787], [8.619, 7.906, 5.436], [4.632, 2.045, 1.83], [1.15, 6.998, 9.515], [7.624, 1.215, 7.722], [0.591, 4.629, 8.061], [8.156, 9.149, 0.03], [1.911, 2.955, 1.809], [8.402, 5.192, 6.813], [5.565, 10.202, 8.84], [3.714, 4.515, 3.097], [6.316, 5.578, 2.668], [0.676, 9.725, 10.251], [1.066, 0.793, 7.507], [7.31, 8.302, 2.444], [10.072, 4.839, 0.798], [4.285, 4.97, 5.732], [0.229, 1.933, 4.066], [7.951, 0.693, 3.009], [9.36, 0.006, 5.573], [1.709, 8.014, 1.506], [5.29, 2.691, 9.623], [9.6, 7.725, 1.349], [4.844, 1.8, 7.036], [10.046, 7.009, 7.052], [2.681, 9.091, 8.234], [10.024, 2.049, 1.478], [3.43, 9.191, 0.158], [5.703, 7.741, 10.096], [6.244, 7.13, 5.014], [8.539, 3.538, 8.967], [4.319, 4.701, 0.755], [3.805, 7.919, 5.165], [8.556, 6.059, 3.826], [7.371, 1.715, 0.453], [3.43, 0.137, 5.835], [0.168, 10.178, 2.774]], "O": [[3.252, 1.174, 9.159], [1.804, 6.862, 4.016], [4.746, 7.042, 7.373], [2.557, 0.7, 2.897], [5.812, 5.294, 8.823]], "Si": [[5.62, 4.319, 10.094], [2.07, 9.971, 6.848], [4.801, 6.608, 5.779], [9.085, 4.515, 3.551], [3.664, 3.787, 4.617], [2.562, 7.408, 2.713], [1.959, 8.526, 9.853], [6.642, 9.924, 2.696], [9.186, 6.112, 5.489], [8.548, 6.565, 7.886], [9.534, 0.504, 3.997], [7.089, 8.206, 6.117], [4.625, 9.449, 5.17], [0.37, 9.019, 1.613], [3.534, 3.448, 1.729], [8.084, 1.928, 9.221], [3.838, 9.996, 9.082], [8.565, 4.685, 10.183], [1.064, 1.478, 2.601], [9.465, 9.725, 9.407], [9.848, 8.789, 6.282], [10.194, 6.533, 0.207], [8.367, 1.951, 1.872], [2.184, 7.51, 5.527], [0.567, 3.304, 0.804], [4.079, 2.448, 8.426], [4.698, 5.596, 2.203], [6.519, 9.283, 9.965], [5.81, 6.902, 8.575], [4.666, 8.413, 0.949], [5.653, 1.526, 0.548], [9.382, 3.945, 7.518], [9.458, 0.854, 7.1], [0.876, 1.185, 9.143], [2.825, 4.698, 6.66], [4.105, 1.093, 3.206], [0.494, 3.073, 5.309], [0.956, 6.308, 7.915], [7.108, 6.871, 3.524], [6.125, 0.576, 7.335]]}}, "run_times": ["melt and quench on the learned potential PET-MAD-S 1.6, 2 runs (101 atoms): 3,830 to 3,901 s each on 4 vCPUs (AMD EPYC).", "r²SCAN+rVV10 relaxation in VASP, 6 runs (99 to 103 atoms): 183 to 638 s each on 16 vCPUs (AMD EPYC, Intel Xeon).", "r²SCAN response to a field in VASP, 3 runs (99 to 103 atoms): 430 to 1,453 s each on 16 vCPUs (AMD EPYC, Intel Xeon).", "r²SCAN+rVV10 force constants in VASP, 3 runs (99 to 103 atoms): 530 to 548 s each on 16 vCPUs (AMD EPYC).", "r²SCAN+rVV10 elastic constants in VASP, 6 runs (99 to 103 atoms): 567 to 1,133 s each on 16 vCPUs (AMD EPYC).", "HSE06 levels in VASP, 4 runs (99 to 103 atoms): 83 to 512 s each on 16 vCPUs (AMD EPYC, Intel Xeon).", "r²SCAN optical spectrum in VASP, 4 runs (99 to 103 atoms): 350 to 686 s each on 16 vCPUs (AMD EPYC, Intel Xeon).", "melt and quench on the learned potential PET-MAD-S 1.6 (with VASP's single points, to correct its pressure), 4 runs (99 to 103 atoms): 4,778 to 8,106 s each on 4 vCPUs (AMD EPYC, Intel Xeon).", "r²SCAN response to a field in VASP, with no result: 245 s on 16 vCPUs (AMD EPYC)."]}